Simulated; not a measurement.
{"formula": "Gd4GaSbS9", "space_group": "Aea2", "property": "the gap and the moments in a hybrid functional", "method": {"name": "a hybrid functional, starting from the crystal as relaxed in r²SCAN", "program": "dft", "settings": {"hybrid": "r2SCANh"}, "run_in": "r²SCANh", "as_run": ["The DFT code calculated the crystal as relaxed in r²SCAN, with no atom moved and in its magnetic order, in r²SCANh, which has 10% exact exchange at every range, with the rest of exchange and correlation from r²SCAN."], "in_general": "Bands and any moments are made self-consistent in the hybrid from the ground state's magnetic order, with atoms held and without spin–orbit coupling. The less a crystal screens, the more exact exchange it needs. In our tests against 125 nonmagnetic solids' measured gaps, HSE06 was mostly nearer where PBE0 gave under 5 eV, which averaged 0.5 too wide. PBE0 was nearer above. Beyond 6.5 eV both fell short. The DFT code gives the levels and the moments, and our own scripts find the band edges among them."}, "notes": ["The DFT code calculated the crystal as relaxed in r²SCAN, with no atom moved and in its magnetic order, in r²SCANh, which has 10% exact exchange at every range, with the rest of exchange and correlation from r²SCAN."], "structure": {"cell": {"a": 13.603, "b": 13.979, "c": 14.227}, "sites": [["Gd", "8b", 0.0995, 0.1719, 0], ["Gd", "8b", 0.1041, 0.1102, 0.4509], ["Gd", "8b", 0.185, 0.1661, 0.718], ["Gd", "8b", 0.1878, 0.3906, 0.4909], ["Ga", "8b", 0.0909, 0.3951, 0.227], ["Sb", "8b", 0.1141, 0.4213, 0.7633], ["S", "4a", 0, 0, 0.0069], ["S", "4a", 0, 0, 0.6359], ["S", "8b", 0.011, 0.1925, 0.8198], ["S", "8b", 0.0697, 0.2536, 0.5747], ["S", "8b", 0.0812, 0.0936, 0.2543], ["S", "8b", 0.0997, 0.4097, 0.935], ["S", "8b", 0.1882, 0.3019, 0.1324], ["S", "8b", 0.1977, 0.4865, 0.3143], ["S", "8b", 0.2451, 0.2326, 0.3861], ["S", "8b", 0.247, 0.0581, 0.0702]], "relaxed_in": "r²SCAN", "starting_structure": "a measured one from the Crystallography Open Database"}, "values": {"band_gap_by_r²SCANh_in_eV": 3.13}, "notes_on_the_results": {"notes": ["Band gap (r²SCANh): 3.13 eV, indirect, from a point near k = (0.36, 0.02, 0) to the zone-boundary point k = (0, 0, 1). The least direct gap is 3.20 eV, at the zone-boundary point k = (0, 0, 1). r²SCAN's own gap is 2.48 eV, and its least direct gap is 2.54 eV. Here k is in the reciprocal axes of the conventional cell.", "Moments in r²SCANh: Gd1 7.00 (6.97 before), Gd2 6.99 (6.96 before), Gd3 6.99 (6.97 before), Gd4 6.99 (6.97 before) μB, with a net moment of 0.00 μB per formula unit."]}, "run_times": {"this_calculation": ["r²SCANh single point with band energies (60 atoms, 4 k-points, bands at 2 k-points, spin-polarised): 3.1 min on 32 vCPUs (AMD EPYC)."]}}